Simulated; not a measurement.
{"formula": "LaPtSn2", "space_group": "Immm", "property": "optical response and colour of a metal", "method": {"name": "r²SCAN", "program": "dft", "known_error": "In our tests on 21 metals, its reflectance near 633 nm missed the measured one by 4 percentage points in the median, but by 19 to 28 in copper, TiN and AuAl₂, and in an earlier test by 38 in VN."}, "notes": ["The spectrum is that of independent particles, without local fields or spin–orbit coupling. The free electrons' damping isn't calculated, but taken as 0.1 eV. The transitions between bands are smeared by 0.1 eV, and their lifetimes, which would smooth peaks and dips, are left out.", "A reflectance is a flat surface's at normal incidence, and the colour is that of its mirror reflection in daylight. They and ε are means over polarisations. The film is free-standing and has that mean ε, and the sunlight is AM1.5G. The sphere is far smaller than the wavelength, and a value for a range is a mean over photon energy.", "r²SCAN misplaces the f levels of La, so the transitions from or to them are unreliable.", "The lowest plasmon is taken as the first energy at which ε₁ rises through zero with an ε₂ under 2, or under 5 if that zero is sharp. The strongest peak of energy loss can lie far higher. Over 8 eV ε₁ often grazes zero, so the plasmon can be many eV wide, and another zero could have counted. Its energy hasn't been tested against measurement."], "values": {"unscreened_plasma_energy_of_free_electrons_eV": 3.39, "least_unscreened_plasma_energy_over_polarisations_eV": 2.45, "polarisation_of_plasmon_and_onset": "along a", "lowest_plasmon_eV": 13.37, "interband_onset_eV": null, "reflectance_percent": {"450 nm": 47, "550 nm": 50, "633 nm": 48, "650 nm": 48}, "permittivity_at_633_nm": {"ε1": 6.4, "ε2": 19}, "interband_ε2": {"0.5 eV": 42, "0.75 eV": 19, "1 eV": 19, "1.25 eV": 22, "1.5 eV": 19, "2 eV": 19, "3 eV": 16, "5 eV": 9.0}, "colour_CIELAB": {"L*": 76, "a*": -1, "b*": 2, "C*": 2}, "sunlight_absorbed_by_an_opaque_piece_percent": 48, "daylight_through_a_10_nm_film_percent": 24, "width_of_hyperbolic_range_eV": 0.0, "absorption_of_a_small_sphere_in_water_um2_per_um3": {"400 to 700 nm": 13, "700 to 1350 nm": 5.9}, "mean_interband_ε2_from_800_to_2500_nm": 22}, "structure": {"cell": {"a": 4.705, "b": 9.524, "c": 17.806}, "sites": [["La", "4g", 0, 0.2395, 0], ["La", "4i", 0, 0, 0.2045], ["Pt", "8l", 0, 0.2517, 0.3504], ["Sn", "4i", 0, 0, 0.4199], ["Sn", "4j", 0.5, 0, 0.0779], ["Sn", "8l", 0, 0.3427, 0.1979]], "relaxed_in": "r²SCAN", "starting_structure": "a calculated one from the Alexandria database"}, "ground_state": {"method": "r²SCAN", "program": "dft", "energy_above_hull_meV_per_atom": 0, "magnetic_order": "none"}, "notes_on_the_results": {"notes": ["The free electrons' plasma energy is 3.39 eV (4.0 along a, 2.4 along b and 3.6 along c). The plasmon is given for light polarised along a, where the crystal conducts best. That polarisation's ε₁ first rises through zero at 1.13 eV, but with an ε₂ of 12 that is too damped to count as a plasmon. The lowest zero that is sharp, or has little loss, is the plasmon at 13.37 eV.", "For light polarised along a, the ε₂ of the transitions between bands is already over 1 at 0.3 eV, the lowest energy that is looked at, so no onset is given. A clear window, in which it stays under 1 just above the plasmon, is looked for only where the plasmon lies under 5 eV.", "At 633 nm, depending on the polarisation, it reflects 45% along a, 51% along b and 49% along c, a contrast of 5 points by the unrounded values.", "The absorption of a small sphere of it in water has no strong, clear peak between 0.5 and 5 eV, but rises to 57 μm² per μm³ by 5 eV. The sphere's plasmon needs ε₁ near −3.5 and a small ε₂.", "From 2.97 eV to 3.62 eV, ε₁ is negative for one polarisation and positive for another, and that is the widest of several such stretches. But to count as hyperbolic it has to be larger in size than ε₂ in both, and no such range is 0.05 eV wide. Within that stretch it comes nearest at 3.11 eV, where ε is 2.3 + 17i along a, −2.4 + 18i along b and 0.95 + 12i along c."]}, "run_times": {"this_property": ["r²SCAN single point with independent-particle optics (16 atoms, 160 k-points, 80-point k-mesh for the optics, 295 bands, k·p interpolation between the k-points): 82 s on 16 vCPUs (AMD EPYC)."]}}